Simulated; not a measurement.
{"formula": "Sb2Te2Se", "space_group": "R-3m", "property": "sound speeds, the Debye temperature, and rough estimates of the thermal conductivity", "method": {"name": "Christoffel's equation for sound, starting from the crystal as relaxed in r²SCAN+D4", "program": "dft", "run_in": "r²SCAN+D4", "by_quantity": ["Debye temperature, longitudinal speed of sound, transverse speed of sound: r²SCAN+D4, from the elastic constants"], "in_general": "The elastic constants, from strained cells in the ground state's own method, give the speeds and the Debye temperature. Cahill's model gives the conductivity of a glass, and Slack's formula a rough one for the crystal, with no scattering calculated and the anharmonicity guessed from Poisson's ratio. In our test on 51 measured crystals, with r²SCAN's elastic constants, Slack's was typically off by a factor of 2.6, either way. The ground state's own program gives the stresses. Our own scripts fit the elastic constants to them, and apply the published formulas."}, "values": {"longitudinal_sound_speed_of_a_polycrystal_in_km/s": 2.94, "shear_sound_speed_of_a_polycrystal_in_km/s": 1.74, "Debye_mean_of_the_sound_speeds_in_km/s": 1.83, "highest_sound_speed_in_any_direction_in_km/s": 3.68, "lowest_sound_speed_in_any_direction_in_km/s": 1.35, "acoustic_impedance_of_a_polycrystal_in_MRayl": 18.0, "Debye_temperature_from_the_elastic_constants_in_K": 173, "least_lattice_thermal_conductivity_at_300_K_by_Cahill's_model_in_W/(m_K)": 0.35, "lattice_thermal_conductivity_at_300_K_by_Slack's_formula_in_W/(m_K)": 3.5}, "structure": {"cell": {"a": 4.202, "c": 30.705}, "sites": [["Sb", "6c", 0, 0, 0.3916], ["Te", "6c", 0, 0, 0.2189], ["Se", "3a", 0, 0, 0]], "relaxed_in": "r²SCAN+D4", "starting_structure": "a measured one from the Crystallography Open Database"}, "notes_on_the_results": {"notes": ["Sound, from the elastic constants by the DFT code's r²SCAN+D4: in a polycrystal 2.94 km/s lengthwise and 1.74 in shear, from a bulk modulus of 28.4 GPa, a shear modulus of 18.5 GPa and a density of 6.13 g/cm³. Its acoustic impedance is 18.0 MRayl.", "The three waves' speeds in km/s are 3.62, 2.34 and 1.35 along a; 2.17, 1.51 and 1.51 along c. Over all directions they range from 1.35 to 3.68.", "Debye temperature: 173 K, from a mean speed of 1.83 km/s, which is over the single crystal's directions and weights the slowest waves most.", "Cahill's model gives 0.35 W/(m K) at 300 K for the conductivity that its lattice would have as a glass, which is roughly the least that it could have.", "Slack's formula gives 3.5 W/(m K) at 300 K, for 5 atoms in the primitive cell and a Grüneisen parameter of 1.42, which is only guessed from Poisson's ratio, 0.23. No scattering of phonons was calculated.", "A scan of these strained cells with the program dftd4 found no sharp step in D4."]}, "run_times": {"this_calculation": ["r²SCAN+D4 relaxation in a fixed cell for the elastic constants, 5 runs (5 atoms, 16×16×16 k-mesh): from 40 s (3 steps) to 2.1 min (4 steps) on 16 vCPUs (AMD EPYC), summing to 7.3 min.", "r²SCAN+D4 single point for the elastic constants (5 atoms, 16×16×16 k-mesh): 23 s on 16 vCPUs (Intel Xeon).", "dftd4, D4 dispersion coefficients under strain (5 atoms): 2 s on 4 vCPUs (AMD EPYC).", "Together these used 2.0 vCPU-hours."]}}